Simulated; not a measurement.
{"formula": "ScFe4Ga8", "space_group": "I4/mmm", "property": "magnetic moments under pressure", "method": {"name": "r²SCAN, from cells of slightly less and more volume with the shape and atoms relaxed, at 0 K", "program": "dft", "known_error": "In our tests of r²SCAN on three strongly magnetic metals, the net moment's fall with pressure was within 12% of the measured one in two of them, but three times too small in YFe₂, and in 29 crystals whose d ln m/d ln V was 1 or more, another meta-GGA found no magnetic order in half, and typically differed by a factor of two in the rest."}, "notes": ["The remaining notes are on the crystal's structure and ground state.", "r²SCAN puts the magnetic metals Cr, Fe and Co too low in energy beside many of their compounds, so one that has been made can seem unstable, most of all where that element is among its competing phases.", "r²SCAN can give a metal moments that are too large, or that the real one lacks, and can choose the wrong order."], "values": {"log_moment_slope_with_log_volume": 1.44, "hydrostatic_bulk_modulus_GPa": 106}, "structure": {"cell": {"a": 8.594, "c": 5.073}, "sites": [["Sc", "2a", 0, 0, 0], ["Fe", "8f", 0.25, 0.25, 0.25], ["Ga", "8i", 0.3303, 0, 0], ["Ga", "8j", 0.277, 0.5, 0]], "relaxed_in": "r²SCAN", "starting_structure": "a calculated one from the Alexandria database"}, "ground_state": {"method": "r²SCAN", "program": "dft", "energy_above_hull_meV_per_atom": 38, "magnetic_order": "ferromagnetic"}, "notes_on_the_results": {"notes": ["With 2% less and more volume (steps of 0.02 in ln V), and the shape and atoms relaxed, in the same magnetic order, the pressure changes by +2.25 and −1.99 GPa, which is a bulk modulus of 106 GPa. Each 1% of volume changes a by 0.33% and c by 0.34%.", "The integral of the spin density's size, which is 0.83 μB per atom, changes by −2.79% when squeezed and by +2.97% when stretched, so d ln m/d ln V is 1.44. The net moment changes by −0.242 and +0.270 μB per formula unit."]}, "run_times": {"this_property": ["r²SCAN relaxation in a fixed cell, 5 runs (13 atoms, 500 k-points, spin-polarised): from 17 s (2 steps) to 47 s (3 steps) on 16 vCPUs, summing to 2.7 min."]}}